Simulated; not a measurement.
{"formula": "Na3Rh(NO2)6", "space_group": "R-3m", "property": "Seebeck coefficient against doping and temperature", "of": {"carriers": "electrons"}, "method": {"name": "Boltzmann equation at a constant relaxation time, on r²SCAN's bands with spin–orbit coupling", "program": "The DFT code and BoltzTraP2 26.3.1", "known_error": "In our only tests with gaps over 1 eV in r²SCAN, on three oxides and TiCoSb, whose gaps reach 2.2 eV, it fell short of all 14 measured coefficients, typically by a third."}, "notes": ["BoltzTraP2 interpolated the bands from 114 k-points that symmetry leaves distinct, and misses further points near the edges by about 1 meV.", "Each mass is that of one parabolic band with as many electrons and the same conductivity or Seebeck coefficient.", "The values without an axis are for grains of all orientations side by side.", "While one sign of carrier conducts, the coefficient depends on how the relaxation time changes with energy, and not on its length. The second set of values has scattering in proportion to the density of states, which in doped crystals missed measurements by more, nearly always falling short, and sometimes had the wrong sign.", "Doping only moves the Fermi level in the static crystal's bands, which is crude at 10²¹ per cm³. Phonon drag and polarons are left out, and whether the crystal can be so doped or so heated isn't calculated.", "The remaining notes are on the crystal's structure and ground state.", "In our tests on compounds of Rh, Ir, Pd, Pt or Au with oxygen or a halogen, the gap in r²SCAN was typically 30 to 50% narrower than HSE06's, which may itself be too wide."], "caution": "Some of these results are doubtful; see the notes after them.", "structure": {"cell": {"a": 7.945, "c": 14.718}, "sites": [["Na", "3a", 0, 0, 0], ["Na", "6c", 0, 0, 0.2328], ["Rh", "3b", 0, 0, 0.5], ["N", "18h", 0.1259, 0.8741, 0.5773], ["O", "18h", 0.1244, 0.8756, 0.6607], ["O", "18h", 0.1283, 0.8717, 0.1291]], "relaxed_in": "r²SCAN", "starting_structure": "a measured one from the Crystallography Open Database"}, "values": {"net_doping_per_cm3": [1e+18, 1e+19, 1e+20, 1e+21], "seebeck_coefficient_microvolt_per_K": {"300 K": [-793, -595, -396, -193], "600 K": [-817, -618, -419, -217], "900 K": [-836, -638, -439, -238]}, "seebeck_coefficient_with_scattering_by_density_of_states_microvolt_per_K": {"300 K": [-786, -587, -389, -188], "600 K": [-818, -620, -421, -220], "900 K": [-848, -649, -451, -251]}, "seebeck_coefficient_by_axis_microvolt_per_K": {"a": {"300 K": [-794, -595, -396, -192], "600 K": [-814, -616, -417, -214], "900 K": [-834, -635, -437, -236]}, "c": {"300 K": [-792, -594, -395, -195], "600 K": [-824, -625, -426, -225], "900 K": [-844, -645, -446, -246]}}, "conductivity_over_relaxation_time_1e18_per_ohm_m_s": {"300 K": [0.0032, 0.032, 0.32, 3.0], "600 K": [0.0021, 0.021, 0.2, 1.9], "900 K": [0.0015, 0.015, 0.15, 1.4]}, "conductivity_over_relaxation_time_by_axis_1e18_per_ohm_m_s": {"a": {"300 K": [0.0037, 0.037, 0.37, 3.5], "600 K": [0.0023, 0.023, 0.23, 2.2], "900 K": [0.0016, 0.017, 0.16, 1.5]}, "c": {"300 K": [0.0023, 0.023, 0.23, 2.2], "600 K": [0.0015, 0.015, 0.15, 1.4], "900 K": [0.0011, 0.011, 0.11, 1.1]}}, "fermi_level_above_the_conduction_band_bottom_eV": {"300 K": [-0.2, -0.14, -0.08, -0.01], "600 K": [-0.43, -0.31, -0.19, -0.07], "900 K": [-0.67, -0.49, -0.31, -0.13]}, "conductivity_mass_in_electron_masses": {"300 K": [8.7, 8.7, 8.8, 9.2], "600 K": [14, 14, 14, 15], "900 K": [19, 19, 19, 20]}, "seebeck_mass_in_electron_masses": {"300 K": [10, 10, 10, 9.0], "600 K": [6.1, 6.1, 6.1, 5.5], "900 K": [4.7, 4.7, 4.7, 4.4]}, "highest_power_factor_over_relaxation_time_1e10_W_per_m_K2_s": {"300 K": 11, "600 K": 9.0, "900 K": 7.9}, "doping_at_that_power_factor_per_cm3": {"300 K": 1e+21, "600 K": 1e+21, "900 K": 1e+21}, "seebeck_coefficient_at_that_power_factor_microvolt_per_K": {"300 K": -197, "600 K": -217, "900 K": -238}, "gap_of_these_bands_eV": 2.99}, "ground_state": {"method": "r²SCAN", "program": "dft", "energy_above_hull_meV_per_atom": 65, "magnetic_order": "none"}, "notes_on_the_results": {"notes": ["The electrons are so heavy that they may hop rather than move in bands, which the calculation assumes.", "The bands have a gap of 2.99 eV, against a gap of 3.01 eV without spin–orbit coupling.", "Within 0.3 eV of their bottom, the conduction bands have minima at the zone-boundary point k = (0, 0, 1.5) (one valley, shared by 2 bands), at a point near k = (0.32, 0.32, 0) (2 valleys, 0.27 eV higher) and at the zone-boundary point k = (0, 0, 1.5) (one valley, 0.28 eV higher). Here k is in the reciprocal axes of the conventional cell. Valleys with a barrier of under 15 meV between them count as one.", "The highest power factor is sought among the dopings of 10¹⁷ to 10²¹ per cm³ that give the coefficient the carriers' own sign, and leave the Fermi level within 0.5 eV of the gap. At 600 and 900 K it is still rising at one of those limits."]}, "run_times": {"this_property": ["r²SCAN+SOC single point with band energies, 2 runs (22 atoms, 50 k-points): 14 s (bands at 26 k-points) and 41 s (bands at 112 k-points) on 16 vCPUs (AMD EPYC).", "BoltzTraP2, band interpolation and Boltzmann transport (22 atoms, 17 bands, 114 irreducible k-points): 4 s on 4 vCPUs (Intel Xeon).", "BoltzTraP2, band interpolation and search for valleys (22 atoms, 17 bands, 114 irreducible k-points): 2 s on 4 vCPUs (Intel Xeon).", "Together these used 15 vCPU-minutes."]}}